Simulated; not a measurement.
{"formula": "Ag2MgP2S6", "space_group": "C2/c", "property": "band gap under pressure", "method": {"name": "r²SCAN, from cells of slightly less and more volume with the shape and atoms relaxed, at 0 K", "program": "dft", "known_error": "In our tests of r²SCAN on nine mostly stiff crystals without moments, the gap's dE/d ln V was on average 1.0 eV from the measured one and its dE/dP 7 meV per GPa, though a soft crystal's error per GPa can be many times that."}, "notes": ["The remaining notes are on the crystal's structure and ground state.", "r²SCAN puts Cu's and Ag's filled d levels too high, so such a compound's gap is typically 0.6 to 1.1 eV too narrow, and can close."], "caution": "Some of these results are doubtful; see the notes after them.", "values": {"gap_slope_with_pressure_meV_per_GPa": null, "gap_slope_with_log_volume_eV": -0.91, "least_direct_gap_slope_with_log_volume_eV": -0.94, "hydrostatic_bulk_modulus_GPa": null}, "structure": {"cell": {"a": 6.351, "b": 10.988, "c": 13.746, "beta": 98.8}, "sites": [["Ag", "8f", 0.0402, 0.0835, 0.3619], ["Mg", "4e", 0, 0.4183, 0.25], ["P", "8f", 0.0295, 0.2495, 0.8327], ["S", "8f", 0.0663, 0.4149, 0.6234], ["S", "8f", 0.1478, 0.1115, 0.622], ["S", "8f", 0.1526, 0.2775, 0.1253]], "relaxed_in": "r²SCAN", "starting_structure": "a calculated one from the Materials Project"}, "ground_state": {"method": "r²SCAN", "program": "dft", "energy_above_hull_meV_per_atom": 0, "band_gap_eV": 2.91, "magnetic_order": "none"}, "notes_on_the_results": {"notes": ["With 2% less and more volume (steps of 0.02 in ln V), and the shape and atoms relaxed, the pressure changes by +0.50 and −0.36 GPa, which is a bulk modulus of 21.4 GPa. Each 1% of volume changes a by 0.09%, b by 0.10% and c by 0.81%, and the angles too. Since layers, chains and molecules are too easily squeezed without dispersion forces, that modulus can't be trusted, and nor can a slope per GPa, so neither counts as a result.", "The r²SCAN gap changes by +16 meV when squeezed and by −20 meV when stretched, so dE/d ln V is −0.91 eV and dE/dP is 42.5 meV per GPa.", "The least direct gap changes by +18 meV when squeezed and by −20 meV when stretched, so its dE/d ln V is −0.94 eV and its dE/dP is 44.0 meV per GPa.", "A slope of under 1 eV in the volume is within the method's error, so even its sign is unsure.", "The remaining notes are on the crystal's structure and ground state.", "The crystal's relaxation moved far from the starting structure."]}, "run_times": {"this_property": ["r²SCAN relaxation in a fixed cell, 9 runs (22 atoms, 108 k-points): from 13 s (2 steps) to 36 s (6 steps) on 16 vCPUs (AMD EPYC), summing to 3.9 min.", "r²SCAN single point with band energies, 3 runs (22 atoms): from 9 s (32 k-points, bands at 35 k-points) to 16 s (24 k-points, bands at 47 k-points) on 16 vCPUs (AMD EPYC), summing to 36 s.", "Together these used 72 vCPU-minutes."]}}